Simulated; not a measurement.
{"formula": "Na3PuO4(OH)2", "space_group": "Fdd2", "property": "effective masses", "method": {"name": "r²SCAN without spin–orbit coupling or phonons, as the bare bands' conductivity masses, averaged over each edge's carriers at 300 K", "program": "The DFT code and BoltzTraP2 26.3.1"}, "notes": ["A carrier's mass is the harmonic mean over directions.", "The distance to the next band is the least at one k-point, among the states within 0.1 eV of the edge.", "A density-of-states mass is that of one band with both spins which would hold as many carriers.", "The moments are held in their order, which a real crystal may have lost at 300 K. Another order, even of nearly the same energy, can halve or double a heavy mass.", "Values are capped at 50 mₑ. A heavier mass is only rough, and the interpolation's noise can make it far too light.", "In reality an actinide's 5f bands are much changed by spin–orbit coupling and by correlation, which are left out, so the figures for any edge that is made of them are only a rough guide.", "Coordinates of k are in the reciprocal axes of the conventional cell.", "The remaining notes are on the crystal's structure and ground state.", "A partly filled 5f shell has several states in r²SCAN, and a calculation can end in one that is up to 0.1 eV per atom above the lowest, with another gap and another ranking of the magnetic orders.", "r²SCAN puts the filled 5f levels of plutonium too high and the empty ones too low, so the real gap may be much wider than r²SCAN's, as it was by 1.5 to 2 eV in our tests of three dioxides.", "With spin–orbit coupling a gap in r²SCAN is usually too narrow, so it needn't be nearer the real one than the gap without.", "r²SCAN can choose the wrong magnetic order, or give one to a crystal that really has none."], "caution": "Some of these results are doubtful; see the notes after them.", "structure": {"cell": {"a": 5.915, "b": 19.963, "c": 10.188}, "sites": [["Na", "8a", 0, 0, 0], ["Na", "16b", -0.0042, 0.091, 0.6578], ["Pu", "8a", 0, 0, 0.3349], ["O", "16b", 0.0572, 0.1793, 0.0976], ["O", "16b", 0.1066, 0.1977, 0.715], ["O", "16b", 0.1089, 0.1981, 0.4535], ["H", "16b", 0.004, 0.1376, 0.1356]], "relaxed_in": "r²SCAN", "starting_structure": "a guess, made by putting other elements into another crystal's structure, and relaxing or resizing it with learned potentials"}, "values": {"electron_mass_mₑ": 45, "electron_masses_by_direction_mₑ": {"along a": 22, "along c": "over 50", "along b": "over 50"}, "electron_density_of_states_mass_mₑ": 15, "effective_density_of_conduction_states_at_300_K_per_cm3": 1.5e+21, "conduction_bottom_at": "zone-boundary point k = (0, 1, 1)", "distance_to_the_next_conduction_band_of_its_spin_eV": 0.0, "distance_to_the_conduction_bottom_of_the_other_spin_eV": 0.09, "hole_mass_mₑ": 24, "hole_masses_by_direction_mₑ": {"along b": 13, "along a": 26, "along c": "over 50"}, "hole_density_of_states_mass_mₑ": 19, "effective_density_of_valence_states_at_300_K_per_cm3": 2.1e+21, "valence_top_at": "near k = (0.13, 1, 1)", "distance_to_the_next_valence_band_of_its_spin_eV": 0.0, "distance_to_the_valence_top_of_the_other_spin_eV": 0.03}, "ground_state": {"method": "r²SCAN", "program": "dft", "energy_above_hull_meV_per_atom": 0, "magnetic_order": "ferromagnetic", "kind_of_order_is_decided_in_this_method": false}, "notes_on_the_results": {"notes": ["Electrons, whose edge lies at the zone-boundary point k = (0, 1, 1): 22.0 mₑ along a, 63 along c and 180 along b, with a harmonic mean of 44.8. Their density-of-states mass, that of one band with both spins which would hold as many carriers as all their valleys do, is 15.4 mₑ. Two bands of one spin meet at the edge, to within 5 meV. The other spin's edge lies about 0.09 eV higher.", "Holes, whose edge lies at a point near k = (0.13, 1, 1): 13.2 mₑ along b, 25.8 along a and 80 along c, with a harmonic mean of 23.6. Their density-of-states mass, that of one band with both spins which would hold as many carriers as all their valleys do, is 19.1 mₑ. At the edge's own wavevector, the next band of its spin lies 0.08 eV lower. Among the states within 0.1 eV of the edge, that vertical distance falls to zero. The other spin's edge lies about 0.03 eV lower.", "HSE06 puts the valence top at zone-boundary point k = (0, 1, 0), so the holes' masses may differ from these.", "The remaining notes are on the crystal's structure and ground state.", "The ground state's moments on plutonium are the spins alone, without the orbital moments that spin–orbit coupling brings. The real moments on plutonium, and their order, may be quite different, or they may vanish.", "The magnetic order is undecided, since the lowest states are too close to rank with confidence."], "on_the_method": {"known_error": "We have no test on magnets or on bands as narrow as its electrons' and holes', whose masses depend strongly on the functional, and whose real carriers often hop as small polarons."}}, "run_times": {"this_property": ["r²SCAN single point with band energies, 6 runs (24 atoms, 135 k-points, spin-polarised): from 33 s (bands at 40 k-points) to 4.5 min (bands at 206 k-points) on 16 vCPUs, summing to 13 min.", "BoltzTraP2, band interpolation and Boltzmann transport (24 atoms, 26 bands, 315 irreducible k-points): 11 s on 4 vCPUs (AMD EPYC).", "Together these used 3.6 vCPU-hours."]}}